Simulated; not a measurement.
{"formula": "LaCo4Al", "space_group": "Cmmm", "property": "magnetic moments under pressure", "method": {"name": "r²SCAN, from cells of slightly less and more volume with the shape and atoms relaxed, at 0 K", "program": "dft", "known_error": "In our tests of r²SCAN on three strongly magnetic metals, the net moment's fall with pressure was within 12% of the measured one in two of them, but three times too small in YFe₂, and in 29 crystals whose d ln m/d ln V was 1 or more, another meta-GGA found no magnetic order in half, and typically differed by a factor of two in the rest."}, "notes": ["The remaining notes are on the crystal's structure and ground state.", "r²SCAN puts the magnetic metals Cr, Fe and Co too low in energy beside many of their compounds, so one that has been made can seem unstable, most of all where that element is among its competing phases.", "r²SCAN can give a metal moments that are too large, or that the real one lacks, and can choose the wrong order."], "caution": "Some of these results are doubtful; see the notes after them.", "structure": {"cell": {"a": 5.076, "b": 9.222, "c": 3.975}, "sites": [["La", "2a", 0, 0, 0], ["Co", "4f", 0.25, 0.25, 0.5], ["Co", "4i", 0, 0.3068, 0], ["Al", "2c", 0.5, 0, 0.5]], "relaxed_in": "r²SCAN", "starting_structure": "a guess, made by putting other elements into another crystal's structure, and relaxing or resizing it with learned potentials"}, "values": {"log_moment_slope_with_log_volume": 0.73, "hydrostatic_bulk_modulus_GPa": 113}, "ground_state": {"method": "r²SCAN", "program": "dft", "energy_above_hull_meV_per_atom": 71, "magnetic_order": "antiferromagnetic"}, "notes_on_the_results": {"notes": ["With 2% less and more volume (steps of 0.02 in ln V), and the shape and atoms relaxed, in the same magnetic order, the pressure changes by +2.34 and −2.18 GPa, which is a bulk modulus of 113 GPa. Each 1% of volume changes a by 0.27%, b by 0.47% and c by 0.26%.", "The integral of the spin density's size, which is 1.37 μB per atom, changes by −1.51% when squeezed and by +1.42% when stretched, so d ln m/d ln V is 0.73.", "Its elastic constants didn't settle whether the structure is mechanically stable, and these results are for it with its symmetry kept.", "The remaining notes are on the crystal's structure and ground state.", "Learned potentials relaxed some other structures of this formula and put them higher, and DFT didn't calculate them, so one may still be lower."]}, "run_times": {"this_property": ["r²SCAN relaxation in a fixed cell, 8 runs (12 atoms, 480 k-points, spin-polarised): from 20 s (1 step) to 60 s (3 steps) on 16 vCPUs (Intel Xeon), summing to 5.0 min."]}}